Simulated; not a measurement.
{"step": "Rh(CH2CHCHCH)(Cp)* → Rh(Cp)* + CH2CHCHCH*", "abbreviations": {"Cp": "cyclopentadienyl, C5H5"}, "face": "Rh(100)", "about": "Part of a network of reactions for the thermal atomic layer deposition of Rh on itself. The slab was cut from the crystal at rev-vdW-DF2's lattice (a = 3.811 Å), and is 7.6 Å thick, with its lowest 60% of atoms held. In rev-vdW-DF2 its surface energy is 14% above that of the lowest face that was tried, (111). In rev-vdW-DF2's tests of this slab with Cl, CO and an adatom, a finer k-mesh than the energies' moved an energy of adsorption by up to 0.01 eV (0.6%), a wider cell (where the site was the same) by 0.007 eV (0.4%), and more held layers by 0.02 eV (1.1%), where the percentages are of those energies' mean size.", "method": "Plane-wave PAW DFT in our DFT code. rev-vdW-DF2 made the structures and vibrations, from starts that learned potentials proposed, and r²SCAN+rVV10, optB88-vdW and RPBE are single points on those structures. optB88-vdW is close kin to rev-vdW-DF2, so their agreement shows little, and RPBE has no dispersion, so it binds large fragments too weakly. A star marks what is adsorbed. Each fragment is alone in its cell on a clean face, where a film that grows is crowded and rough. Energies are electronic, with no zero-point energy unless they say so. The slab is Rh125, with its lowest 75 atoms held, in a cell of 1.82 nm² by 25 Å, with a dipole correction. Its k-mesh is 2×2 shifted for structures and 3×3 shifted for energies, which are extrapolated from a Gaussian smearing of 0.2 eV. Each energy had a search for lower electronic states. rev-vdW-DF2's also tested for a magnet, and the other methods have spin only where it found one. Wavenumbers are with the slab held still, so by the reduced mass the stretch of a bond to one of its atoms is too low, by up to about half where that atom is much the lighter. Reactants and products are each at their lowest found, and apart, from runs that aren't among those timed here. Atoms count as bonded within 1.22 times the sum of their covalent radii plus 0.1 Å, and hollows of different stacking aren't told apart.", "search": "The learned potential PET-MAD began 32 scans, and refined the lowest, which it also tried at 24 other places. Another learned potential climbed from 32 copies of the lowest tops. DFT tried 1 of the lowest paths, and a lower one may exist. Moves between sites and conformers are taken to be faster than the step. One calculator jumped between all these structures, which is the likely cause of any warning on its trajectory's energy.", "known_errors": ["Against 15 barriers of small molecules on Ru, Rh, Ir and NiAl, derived from measurements (three are those of functionals that match molecular beams, one of them RPBE), the mean absolute error was 0.41 eV (46% of the mean size) in rev-vdW-DF2, 0.50 (55%) in r²SCAN+rVV10, 0.35 (39%) in optB88-vdW and 0.16 (18%) in RPBE. On average rev-vdW-DF2 put the 7 from the gas 0.56 eV (77%) too low, the 5 splittings on the surface 0.29 eV (31%) too low and the 3 recombinations 0.28 eV (22%) too high. In rev-vdW-DF2, 29 differences between them of over 0.2 eV (0.87 on average) were 58% off, and 86% had the right sign. So rev-vdW-DF2 missed our pass mark (0.2 eV and 25%, with differences under 50% off and 85% right in sign). RPBE met it. Trends between faces are barely tested. No measured case had a halogen, a precursor or a large ligand, or was on Mo or a silicide.", "In all 26 whole reactions that were checked against tabulated enthalpies (of metal halides, carbonyls and RuO₄), all four methods put the way from the gaseous precursor to the film too far uphill, by a mean 1.6 to 1.9 eV a molecule (47% to 57% of the mean size). Their spread doesn't show this error, and how it's shared among the steps is unknown.", "A random 162 steps were searched again on PET-MAD alone, about three times as hard and from another seed. In rev-vdW-DF2 its top was over 0.1 eV lower (about 14% of a typical barrier) in 24, and that much higher in 11. Only 10 of the lower ones were converged saddles that lead to the products, and those were at most 0.5 eV lower.", "As a test of the program alone, VASP made r²SCAN+rVV10 single points on the same structures for 1099 steps of smaller fragments without spin. Its barriers differed from our DFT code's by a mean 0.004 eV (0.6% of their mean size), and by at most 0.03."], "outcome": "The top is a saddle that was converged on DFT's forces, with a negative curvature along its mode. DFT relaxations from its two sides gave the structures before and after it. Those could stop at 0.05 eV/Å, so either may be a shelf and no true minimum.", "top_above_the_reactants_eV": {"r²SCAN+rVV10": 0.96, "optB88-vdW": 0.87, "RPBE": 0.64}, "reaction_energy_eV": {"rev-vdW-DF2": -0.08, "r²SCAN+rVV10": -0.02, "optB88-vdW": -0.22, "RPBE": -0.9, "range": "0.88 eV, 289% of their mean size (0.20 eV without RPBE)", "signs": "too near zero to tell"}, "rates": {"about": "By transition-state theory, at kT/h over the highest in free energy of the top and the two sides, with no tunnelling, diffusion or count of equivalent paths. Where two fragments meet, a constant is per site, and is to be multiplied by both coverages. The adsorbate's atoms vibrate harmonically on a rigid slab, with imaginary modes and those under 50 cm⁻¹ raised to that, which understates the entropy of what is loosely bound.", "°C": [200, 300, 400], "forward": {"rev-vdW-DF2_zero_point_change_to_the_top_eV": 0.04, "rev-vdW-DF2_prefactor_over_the_top_at_300_°C_per_s": "3.2e+13", "log10_rate_constant_per_s": {"rev-vdW-DF2": [3.1, 5.0, 6.3], "r²SCAN+rVV10": [2.8, 4.7, 6.0], "optB88-vdW": [3.8, 5.5, 6.7], "RPBE": [6.2, 7.5, 8.4], "range": [3.4, 2.8, 2.4], "range_without_RPBE": [1.0, 0.8, 0.7]}}, "backward": {"rev-vdW-DF2_zero_point_change_to_the_top_eV": -0.09, "rev-vdW-DF2_prefactor_over_the_top_at_300_°C_per_s": "1.2e+12", "log10_rate_constant_per_s": {"rev-vdW-DF2": [2.2, 3.9, 5.2], "r²SCAN+rVV10": [2.5, 4.2, 5.4], "optB88-vdW": [1.4, 3.3, 4.6], "RPBE": [-3.4, -0.6, 1.3], "range": [5.9, 4.8, 4.1], "range_without_RPBE": [1.1, 0.9, 0.8]}}}, "in_rev-vdW-DF2": {"apart": {"Rh(CH2CHCHCH)(Cp)*": "Rh to 4 Rh; C to 1 Rh (×8)", "Rh(Cp)*": "Rh to 4 Rh", "CH2CHCHCH*": "C to 2 Rh; C to 1 Rh (×3)"}, "along_the_path": {"before": {"eV_against_the_top_on_the_structures_mesh": -0.42, "parting_Rh1–C12_Å": 2.05, "bonded": "Rh to 4 Rh; C to 1 Rh (×6)"}, "top": {"eV_against_the_top_on_the_structures_mesh": 0.0, "parting_Rh1–C12_Å": 2.63, "bonded": "Rh to 4 Rh; C to 1 Rh (×5); C to 2 Rh"}, "after": {"eV_against_the_top_on_the_structures_mesh": -0.08, "parting_Rh1–C12_Å": 3.18, "bonded": "Rh to 4 Rh; C to 1 Rh (×4); C to 2 Rh (×2)"}}, "at_the_top": {"bonds_to_the_slab_Å": {"Rh1–Rh(s)": [2.54, 2.64, 2.66, 2.67], "C4–Rh(s)": [2.18], "C6–Rh(s)": [2.16], "C12–Rh(s)": [2.02, 2.35], "C14–Rh(s)": [2.18], "C16–Rh(s)": [2.21], "C18–Rh(s)": [2.15]}, "own_bonds_Å": {"Rh1–C2": 2.27, "C2–C4": 1.48, "C4–C6": 1.46, "Rh1–C8": 2.23, "C6–C8": 1.49, "Rh1–C10": 2.1, "C2–C10": 1.43, "C8–C10": 1.44, "C12–C14": 1.43, "C14–C16": 1.46, "C16–C18": 1.42}, "bader_charge_e": -0.34, "bader_charges_e": {"Rh1": 0.18, "C2": -0.07, "C4": -0.11, "C6": -0.12, "C8": -0.07, "C10": -0.09, "C12": -0.26, "C14": -0.08, "C16": -0.06, "C18": -0.12}, "work_function_eV": {"clean": 5.37, "with_it": 4.51}, "d_band_centre_of_the_bonded_atoms_when_clean_eV": -1.69, "largest_move_of_a_slab_atom_Å": 0.17, "wavenumbers_cm-1": "155i 62 90 95 111 118 147 165 190 248 257 294 330 368 393 426 451 520 568 610 701 724 738 745 781 796 819 843 849 857 872 886 917 929 955 976 1016 1026 1043 1121 1169 1176 1236 1238 1265 1332 1350 1357 1371 1433 2761 2876 2936 2962 2973 3031 3060 3092 3113 3117", "structure_Å": "Rh1 0.00 0.00 1.83; C2 -0.44 1.93 2.95; H3 0.39 2.55 3.28; C4 -1.54 2.44 2.10; H5 -1.82 3.50 2.15; C6 -2.53 1.37 2.03; H7 -3.63 1.59 2.10; C8 -1.98 0.24 2.83; H9 -2.55 -0.66 3.04; C10 -0.86 0.72 3.60; H11 -0.44 0.28 4.50; C12 2.29 -1.28 1.78; H13 2.06 -2.22 2.31; C14 3.55 -0.74 2.20; H15 4.13 -1.39 2.87; C16 4.06 0.63 2.17; H17 5.09 0.71 2.53; C18 3.28 1.82 2.12; H19 3.72 2.75 2.49; H20 2.20 1.74 2.24; Rh(s) -1.43 -1.34 0.02; Rh(s) -1.45 1.44 0.16; Rh(s) 1.26 -1.30 0.05; Rh(s) 1.27 1.46 0.00; Rh(s) 3.98 -1.33 0.14; Rh(s) 3.98 1.44 0.12"}}, "notes": ["Whatever has over nine atoms other than H is in a wider cell than the rest. Each energy is taken against its own cell's clean slab."], "doubts": ["Some of these results are doubtful; see the notes after them."], "notes_on_the_results": {"doubts": ["Rh(CH2CHCHCH)(Cp)* has a ring that lies on the slab, and holds its Rh by only one carbon, so it's well on the way to splitting."]}, "run_times": ["a search for a fragment's poses with the learned potential PET-MAD (145 atoms): 2,091 s on 16 vCPUs (Intel Xeon).", "a search for a step's saddles with the learned potential PET-MAD (145 atoms): 3,580 s on 16 vCPUs (AMD EPYC).", "rev-vdW-DF2 search for a saddle and its ends in our DFT code, with the learned potential PET-MAD choosing the steps, 2 runs (145 atoms): 2,547 to 4,946 s each on 16 vCPUs (AMD EPYC, Intel Xeon).", "rev-vdW-DF2 relaxation of a slab in our DFT code (125 atoms): 209 s on 16 vCPUs (Intel Xeon).", "a run of our DFT code that needed more memory, 2 runs (125 to 145 atoms): 279 to 912 s each on 16 vCPUs (AMD EPYC, Intel Xeon).", "rev-vdW-DF2 single point on a slab in our DFT code, with a search for lower electronic states, 2 runs (125 to 145 atoms): 393 to 1,073 s each on 32 vCPUs (AMD EPYC, Intel Xeon).", "r²SCAN+rVV10 single point on a slab in our DFT code, with a search for lower electronic states, 2 runs (125 to 145 atoms): 561 to 814 s each on 16 vCPUs (Intel Xeon).", "optB88-vdW single point on a slab in our DFT code, with a search for lower electronic states, 2 runs (125 to 145 atoms): 151 to 182 s each on 16 vCPUs (AMD EPYC).", "RPBE single point on a slab in our DFT code, with a search for lower electronic states, 2 runs (125 to 145 atoms): 191 to 285 s each on 16 vCPUs (Intel Xeon).", "rev-vdW-DF2 single point on a slab in our DFT code, with a search for lower electronic states (125 atoms): 210 s on 16 vCPUs (Intel Xeon).", "searches for saddles and their ends with a learned potential, and not DFT (145 atoms): 30 s on one shared H100.", "rev-vdW-DF2 relaxation of a held top in our DFT code, with the learned potential PET-MAD choosing the steps (145 atoms): 191 s on 16 vCPUs (Intel Xeon).", "rev-vdW-DF2 force constants of an adsorbate by finite differences in our DFT code, 4 runs (145 atoms): 1,139 to 2,612 s each on 16 vCPUs (AMD EPYC, Intel Xeon)."]}